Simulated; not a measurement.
{"formula": "Sc4CoGa12", "space_group": "Im-3m", "property": "orbital make-up of the electronic states", "method": {"name": "r²SCAN, with Löwdin's projections of the states", "program": "our DFT code", "known_error": "In our tests on 61 crystals, our DFT code and VASP agreed within 0.05 eV on a centre and 1 point on a share nine times in ten, but another choice of orbitals often changes a share by 10 to 60% of itself, and typically moves a centre by 0.1 eV, or by 0.3 for an early metal's d and 0.7 for a metal's p."}, "notes": ["Our DFT code projects the states on free atoms' orbitals, made orthogonal by Löwdin's method, and our own script averages over energy, so counts and shares are approximate.", "A shell's centre is the mean energy of the middle 80% of its filled states, over all its element's atoms, and its marks are the means around their 10% and 90% points. Its count includes its share of the bonds, so a formally empty shell has one too.", "Energies are from the Fermi level, and states are counted down to −12 eV, or −17 for Sc 3d, Ga 4s and Ga 4p. A shell may have gaps between its marks, so its centre is a mean and needn't be a level. Weight in a distant band can pull a mark far out, and the centre too.", "Densities of states are of both spins, and are converged to about 5%, except beside narrow peaks and in dips. Those at the Fermi level are averaged over about 0.1 eV, so beside a steep edge they take in its tail.", "The rest of the states lies in shells that aren't named, such as most elements' outer s, or in no orbital, as between the atoms. Most metals' empty p shells aren't projected on, so their neighbours' counts and shares take in part of that weight.", "The d shell of Sc is wide enough to take in part of the neighbours' states, so its weight in the filled states and at the Fermi level can be too high.", "The remaining notes are on the crystal's structure and ground state.", "r²SCAN puts the magnetic metals Cr, Fe and Co too low in energy beside many of their compounds, so one that has been made can seem unstable, most of all where that element is among its competing phases."], "structure": {"cell": {"a": 8.238}, "sites": [["Sc", "8c", 0.25, 0.25, 0.25], ["Co", "2a", 0, 0, 0], ["Ga", "12d", 0.25, 0, 0.5], ["Ga", "12e", 0.2826, 0, 0]], "relaxed_in": "r²SCAN", "starting_structure": "a calculated one from the Alexandria database"}, "values": {"filled_shells": {"Sc 3d": {"electrons_per_atom": 2.0, "centre_eV": -2.23, "lower_mark_eV": -6.3, "upper_mark_eV": -0.4}, "Co 3d": {"electrons_per_atom": 8.0, "centre_eV": -1.72, "lower_mark_eV": -3.3, "upper_mark_eV": -0.6}, "Ga 4s": {"electrons_per_atom": 1.1, "centre_eV": -6.52, "lower_mark_eV": -10.3, "upper_mark_eV": -2.3}, "Ga 4p": {"electrons_per_atom": 2.1, "centre_eV": -3.78, "lower_mark_eV": -8.7, "upper_mark_eV": -0.9}}, "states_at_the_fermi_level_per_eV_per_atom": 0.25, "mean_states_per_eV_per_atom_in_ranges_from_the_fermi_level": {"−1.5 to 0 eV": 0.47, "−0.3 to 0 eV": 0.31, "0 to 0.3 eV": 0.21, "0 to 1.5 eV": 0.35}, "shares_at_the_fermi_level_percent": {"Ga 4p": 38, "Sc 3d": 35, "Ga 4s": 12, "Co 3d": 11, "the rest": 4}, "states_at_the_fermi_level_per_eV_per_atom_of_its_element": {"Sc 3d": 0.37, "Co 3d": 0.47, "Ga 4s": 0.042, "Ga 4p": 0.14}}, "ground_state": {"method": "r²SCAN", "program": "our DFT code", "energy_above_hull_meV_per_atom": 15, "magnetic_order": "none"}, "notes_on_the_results": {"notes": ["Within 1.5 eV of the Fermi level the density of states, per eV and atom and averaged over about 0.1 eV, is highest (0.91) at the lower end of that range. Within 1.5 eV of the Fermi level it is lowest (0.18) at +0.25 eV."]}, "run_times": {"this_property": ["Our DFT code, r²SCAN single point with density of states (17 atoms, 6×6×6 k-mesh, 11×11×11 k-mesh for the density of states): 20 s on 16 vCPUs (AMD EPYC)."]}}